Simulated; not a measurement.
{"formula": "YbSbO3", "space_group": "R-3", "property": "band gap and magnetic moments under pressure", "method": {"name": "r²SCAN, from cells of slightly less and more volume with the shape and atoms relaxed, at 0 K", "program": "dft", "known_error": "In our tests of r²SCAN on nine mostly stiff crystals without moments, the gap's dE/d ln V was on average 1.0 eV from the measured one and its dE/dP 7 meV per GPa, though a soft crystal's error per GPa can be many times that, and those tests say nothing of a magnet's slopes."}, "notes": ["The slopes leave out spin–orbit coupling, which can change them.", "The remaining notes are on the crystal's structure and ground state.", "r²SCAN binds trivalent Yb too weakly, by about 0.6 eV for each Yb atom beyond its usual error, and divalent YbCl₂ by 0.4, in our tests against measurement. It also puts Yb's filled 4f levels too high, which narrows the gap of a compound of divalent Yb or closes it.", "Beside the open 4f shell of trivalent Ce, Eu or Yb, the gap in r²SCAN usually opens at the 4f levels, and was 4 to 8 times too narrow in our tests on five oxides.", "r²SCAN can choose the wrong magnetic order, or give one to a crystal that really has none."], "caution": "Some of these results are doubtful; see the notes after them.", "values": {"gap_slope_with_pressure_meV_per_GPa": null, "gap_slope_with_log_volume_eV": null, "least_direct_gap_slope_with_log_volume_eV": null, "log_moment_slope_with_log_volume": null, "hydrostatic_bulk_modulus_GPa": null}, "structure": {"cell": {"a": 5.988, "c": 14.574}, "sites": [["Yb", "6c", 0, 0, 0.1353], ["Sb", "6c", 0, 0, 0.3449], ["O", "18f", 0.0469, 0.4459, 0.4109]], "relaxed_in": "r²SCAN", "starting_structure": "a calculated one from the Alexandria database"}, "ground_state": {"method": "r²SCAN", "program": "dft", "energy_above_hull_meV_per_atom": 186, "band_gap_eV": 0.43, "band_gap_with_spin_orbit_eV": 0.43, "magnetic_order": "antiferromagnetic"}, "notes_on_the_results": {"notes": ["Under pressure the energy jumps in a strained cell, as it does where the electrons end in another state, so no slope is given.", "A small strain leads to a lower energy, so the structure may be unstable, and these results are for it with its symmetry kept.", "The remaining notes are on the crystal's structure and ground state.", "The crystal's relaxation moved far from the starting structure.", "The crystal's relaxation began in space group R3 with 10 atoms in the primitive cell, and ended within 0.03 Å of the higher symmetry of space group R-3."]}, "run_times": {"this_property": ["r²SCAN relaxation in a fixed cell, with its SCF unconverged (10 atoms, 7×7×7 k-mesh, spin-polarised): 2.0 min on 16 vCPUs (Intel Xeon).", "r²SCAN relaxation in a fixed cell (10 atoms, 7×7×7 k-mesh, spin-polarised, 8 steps): 12 min on 16 vCPUs (Intel Xeon).", "Together these used 3.7 vCPU-hours."]}}